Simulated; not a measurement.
{"formula": "TmNpO4", "space_group": "R-3m", "property": "refractive index and optical absorption", "method": {"name": "r²SCAN by independent particles, moved to HSE06's gap, without excitons, local fields, phonons or spin–orbit coupling", "program": "our DFT code", "known_error": "We have no test on magnets or with 4f electrons held in the core, and in our tests on 54 other crystals with direct gaps over 1.2 eV, it missed the refractive index measured below the gap by 3% on average."}, "notes": ["Spin–orbit coupling, which is left out, splits a partly filled f shell, and may change the gap and this spectrum markedly.", "The onsets share the error of HSE06's gap. We have no test on such magnets, and in our tests on four magnetic dioxides of actinides HSE06 missed the measured gap by 0.3 eV on average.", "Coordinates of k are in the reciprocal axes of the conventional cell.", "The remaining notes are on the crystal's structure and ground state.", "Tm is calculated as trivalent, with its 4f electrons held in the core, so their moment and levels are left out. Its PAW file is pslibrary's, regenerated with an added f projector that was set by agreement with VASP.", "Tm's empty 4f level may really lie below the conduction band, and narrow the gap.", "A partly filled 5f shell has several states in r²SCAN, and a calculation can end in one that is up to 0.1 eV per atom above the lowest, with another gap and another ranking of the magnetic orders.", "The ground state's moments on neptunium are the spins alone, without the orbital moments that spin–orbit coupling brings. The real moments on neptunium, and their order, may be quite different, or they may vanish.", "r²SCAN puts the filled 5f levels of neptunium too high and the empty ones too low, so the real gap may be much wider than r²SCAN's, as it was by 1.5 to 2 eV in our tests of three dioxides.", "r²SCAN can choose the wrong magnetic order, or give one to a crystal that really has none."], "caution": "Some of these results are doubtful; see the notes after them.", "values": {"refractive_index_at_long_wavelengths": 2.23, "electronic_permittivity": 4.97, "refractive_index_at_589_nm": 2.33, "refractive_index_at_589_nm_by_polarisation": {"across c": 2.32, "along c": 2.35}, "birefringence_at_long_wavelengths": 0.153, "birefringence_at_589_nm": 0.179, "abbe_number": 12, "onset_of_direct_absorption_at_1_per_μm_eV": 2.87, "onset_above_band_gap_eV": 0.31, "onset_of_direct_absorption_at_10_per_μm_eV": 2.93, "direct_absorption_at_589_nm_per_μm": 0, "efficiency_of_an_ideal_solar_cell_0.5_μm_thick_by_direct_absorption_percent": 5.4}, "structure": {"cell": {"a": 3.823, "c": 17.576}, "sites": [["Tm", "3a", 0, 0, 0], ["Np", "3b", 0, 0, 0.5], ["O", "6c", 0, 0, 0.1299], ["O", "6c", 0, 0, 0.3796]], "relaxed_in": "r²SCAN", "starting_structure": "a calculated one from the Alexandria database"}, "ground_state": {"method": "r²SCAN", "program": "our DFT code", "energy_above_hull_meV_per_atom": 0, "magnetic_order_without_4f_moments": "ferromagnetic", "kind_of_order_is_decided_in_this_method": false}, "notes_on_the_results": {"notes": ["Every transition is moved up by 2.05 eV, which makes the least direct gap 2.87 eV, as in HSE06. The band gap in HSE06 is 2.56 eV, and without phonons nothing is absorbed between the two.", "The transition across r²SCAN's least direct gap, at a point near k = (0, 0.3, 1.41), is weak: its Kane energy 2|p|²/m is 0.07 eV, as a mean over polarisations (0.11 across c and 0.01 along c). No transition at that point up to 3.0 eV higher has a mean Kane energy of 1 eV. But absorption is strong just above that gap, so the transition across the least direct gap doesn't describe the edge.", "The polarisations' onsets lie close together: their spread, from where one reaches 1 per μm to where all do, is 0.07 eV.", "Up to 10 eV, the mean ε₂, smoothed by 0.1 eV, has peaks of 1.7 at 3.0 eV, 1.4 at 3.9 eV, 4.5 at 6.1 eV and 4.9 at 6.9 eV.", "Sunlight (AM1.5G) offers 5.5 mA/cm² above the band gap of 2.56 eV, of which a film 500 nm thick on a mirror, with no reflection at its front, absorbs 2.6 by direct transitions. With only the radiative loss of a perfect absorber with that gap, a film's efficiency would be 5.4%. With so indirect a gap a real film also absorbs with a phonon's help, as silicon does, and could be far more efficient. That is as uncertain as the absorption near the edge.", "The shift exceeds the gap that it corrects, so the strength of the absorption near the edge is uncertain. Where that absorption is strong, the index is uncertain too, even at long wavelengths. In a magnet one shift for all transitions is crude, and those within an ion's own shell, which colour many such crystals, are missing. Its magnetic order, with its orbitals, has less symmetry than the given structure, and so adds to any difference between polarisations. Domains, or warmth, would average that part out. With Np, spin–orbit coupling could lower the edge by anything from almost nothing to about 1.2 eV, and no value from this spectrum is corrected for that. If p, d or f levels of Np form a band edge, spin–orbit coupling mixes them, which can brighten a weak or forbidden transition, though not one that parity forbids. The 4f electrons of Tm are held in the core, so every transition from or to them is missing, and the real crystal can absorb light below these onsets. r²SCAN misplaces the f levels of Np, so the transitions from or to them are unreliable.", "The order of its spins splits polarisations that the given structure makes alike, so the spread of the onsets is unsure, and the birefringence may owe something to that order.", "The remaining notes are on the crystal's structure and ground state.", "A distortion to a lower symmetry strains the crystal by up to 2.2% and shifts atoms by up to 0.02 Å, which is averaged out in the structure that is given."]}, "run_times": {"this_property": ["Our DFT code, HSE06 single point with band energies, 2 runs (6 atoms, 98 k-points, bands at 7 k-points, spin-polarised): 77 s to 2.1 min each on 16 vCPUs.", "Our DFT code, PBEsol+U single point, 2 runs (6 atoms, 32 k-points, spin-polarised): 7 to 10 s each on 4 vCPUs (Intel Xeon).", "Our DFT code, PBEsol+U search for the lowest filling of the orbitals (6 atoms, 32 k-points, spin-polarised, light settings): 19 s on 4 vCPUs (Intel Xeon).", "Our DFT code, r²SCAN single point with independent-particle optics, 2 runs (6 atoms, 500 k-points, spin-polarised): 95 s (1 k-point for the optics, 26 empty bands) and 13 min (35 empty bands, k·p interpolation between the k-points) on 4 vCPUs (Intel Xeon).", "Together these used 1.9 vCPU-hours."]}}